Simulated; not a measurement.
{"formula": "ZnGa6Al", "space_group": "C2/m", "property": "optical response and colour of a metal", "method": {"name": "r²SCAN", "program": "dft", "known_error": "In our tests on 21 metals, its reflectance near 633 nm missed the measured one by 4 percentage points in the median, but by 19 to 28 in copper, TiN and AuAl₂, and in an earlier test by 38 in VN."}, "notes": ["The spectrum is that of independent particles, without local fields or spin–orbit coupling. The free electrons' damping isn't calculated, but taken as 0.1 eV. The transitions between bands are smeared by 0.1 eV, and their lifetimes, which would smooth peaks and dips, are left out.", "A reflectance is a flat surface's at normal incidence, and the colour is that of its mirror reflection in daylight. They and ε are means over polarisations. The film is free-standing and has that mean ε, and the sunlight is AM1.5G. The sphere is far smaller than the wavelength, and a value for a range is a mean over photon energy.", "The lowest plasmon is taken as the first energy at which ε₁ rises through zero with an ε₂ under 2, or under 5 if that zero is sharp. The strongest peak of energy loss can lie far higher. Over 8 eV ε₁ often grazes zero, so the plasmon can be many eV wide, and another zero could have counted. Its energy hasn't been tested against measurement."], "structure": {"cell": {"a": 7.202, "b": 10.441, "c": 5.405, "beta": 135.22}, "sites": [["Zn", "2a", 0, 0, 0], ["Ga", "4i", 0.4972, 0, 0.248], ["Ga", "8j", 0, 0.2205, 0.7519], ["Al", "2c", 0, 0, 0.5]], "relaxed_in": "r²SCAN", "starting_structure": "a calculated one from the Alexandria database"}, "values": {"unscreened_plasma_energy_of_free_electrons_eV": 9.13, "least_unscreened_plasma_energy_over_polarisations_eV": 7.15, "polarisation_of_plasmon_and_onset": "in the direction in which the crystal conducts best", "lowest_plasmon_eV": 13.74, "interband_onset_eV": null, "reflectance_percent": {"450 nm": 87, "550 nm": 86, "633 nm": 87, "650 nm": 87}, "permittivity_at_633_nm": {"ε1": -46, "ε2": 27}, "interband_ε2": {"0.5 eV": 70, "0.75 eV": 55, "1 eV": 83, "1.25 eV": 91, "1.5 eV": 56, "2 eV": 24, "3 eV": 8.0, "5 eV": 2.3}, "plasmonic_quality_−ε1/ε2_at_633_nm": 1.7, "colour_CIELAB": {"L*": 94, "a*": 1, "b*": -1, "C*": 1}, "sunlight_absorbed_by_an_opaque_piece_percent": 14, "daylight_through_a_10_nm_film_percent": 9, "width_of_hyperbolic_range_eV": 0.0, "absorption_of_a_small_sphere_in_water_um2_per_um3": {"400 to 700 nm": 3.9, "700 to 1350 nm": 1.1}, "mean_interband_ε2_from_800_to_2500_nm": 72}, "ground_state": {"method": "r²SCAN", "program": "dft", "energy_above_hull_meV_per_atom": 94, "magnetic_order": "none"}, "notes_on_the_results": {"notes": ["The free electrons' plasma energy is 9.13 eV (10.4 at 17° from a, 9.6 at 28° from c and 7.1 along b). The plasmon is given for light polarised in the direction in which the crystal conducts best. With the transitions between bands, the lowest plasmon lies at 13.74 eV, where that polarisation's ε₁ rises through zero and ε₂, with the free electrons' part, is 0.18.", "Up to 8 eV, the mean ε₂ of the transitions between bands has a local peak of 98 at 1.2 eV. For light polarised in the direction in which the crystal conducts best, the ε₂ of the transitions between bands is already over 1 at 0.3 eV, the lowest energy that is looked at, so no onset is given. A clear window, in which it stays under 1 just above the plasmon, is looked for only where the plasmon lies under 5 eV.", "At 633 nm, depending on the polarisation, the reflectance runs from 82 to 89%, a contrast of 7 points.", "The absorption of a small sphere of it in water has no strong, clear peak between 0.5 and 5 eV, but rises to 55 μm² per μm³ by 5 eV. The sphere's plasmon needs ε₁ near −3.5 and a small ε₂.", "From 0.82 eV to 1.05 eV, ε₁ is negative for one polarisation and positive for another. But to count as hyperbolic it has to be larger in size than ε₂ in both, and no such range is 0.05 eV wide. Within that stretch it comes nearest at 0.92 eV, where ε is −119 + 67i at 15° from a and 25 + 102i along b."]}, "run_times": {"this_property": ["r²SCAN single point with independent-particle optics (8 atoms, 432 k-points, 91 bands, k·p interpolation between the k-points): 4.7 min on 4 vCPUs (Intel Xeon)."]}}